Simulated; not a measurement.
{"step": "O–H → H on another O, sought towards the channel's middle, in a cell of charge +1", "site": "one of the stack's own O atoms", "place": "3.1 Å into the amorphous Al₂O₃ from interface 2, amorphous InGa₃Zn₂O₈ over amorphous Al₂O₃", "stack": "amorphous Al₂O₃ on amorphous InGa₃Zn₂O₈", "series": ["a proton's hop in amorphous Al₂O₃, towards the channel's middle, in a stack of amorphous Al₂O₃ on amorphous InGa₃Zn₂O₈, by its depth at interface 2, amorphous InGa₃Zn₂O₈ over amorphous Al₂O₃"], "model": "The clean cell has 270 atoms and is 11.0 × 11.0 Å in the plane. It repeats 14 Å of amorphous InGa₃Zn₂O₈ and 11 Å of amorphous Al₂O₃, with no vacuum. The periodic stack has 14 Å of amorphous InGa₃Zn₂O₈ and 11 Å of amorphous Al₂O₃, with two abrupt interfaces and no hydrogen. Both glasses were melted and quenched together, with walls to keep their cations from mixing, on the learned potential NEP89, and then annealed on the learned potential PET-MAD, while a restraint kept the layers from polarising along the normal. This one was chosen from 8 that r²SCAN relaxed, by their energies, gaps, built-in fields and odd coordinations. It was quenched as InGaZnO₄, and Ga then replaced half of the In, evenly in depth and on the sites with fewer neighbours. r²SCAN aged it by keeping whichever of 1022 local disturbances lowered it, and relaxed its atoms and its period at a fixed area. The glass rearranged on that replacement, with atoms moving by up to 2.2 Å, so a site may have other neighbours than in the InGaZnO₄ stack. It is one model of many possible local structures.", "method": "Plane-wave PAW DFT in our DFT code, with waves that fade out about a cutoff of 510 eV and end at 561, the one k-point (¼, ¼, ¼) and 0.01 eV of Gaussian smearing. A model of springs sketched routes for this step, with its possible partners and the sides from which they meet. A learned potential followed those, and proposed 3 routes. The meta-GGA r²SCAN took a single point at each one's top, and relaxed the ends of the lowest 1, with all atoms free in a fixed lattice. It ran a climbing-image nudged elastic band of five inner images on 1 of them. The screened hybrid HSE06 then relaxed that route's ends and band again. The values in the double range-separated hybrid HISS are single points on HSE06's structures. A charge's periodic images are removed by this study's own solution of Komsa and Pasquarello's model for layered dielectrics. A band edge is the bulk's in the same functional, lined up by the potential in its layer. Every functional's start, top and end were solved with a search for lower electronic states. This is one step at one site of one model, and another mechanism can be lower. The energies have no vibrations, tunnelling or temperature.", "known_errors": "Against 10 measured activation energies of H₂'s reaction with dangling bonds and of the H's loss, with zero-point terms, HSE06 was 0.35 eV off on average (16% of their size). That missed our marks, but beat predicting no change between like cases. The others' mean misses were: HISS 0.36 eV (17%), r²SCAN 0.39 eV (18%). At the Si and Ge of a channel, its barriers counted from H₂ in the gas were on average 0.33 eV too low (21%), and its energies to free an H atom 0.48 eV too high (18%). Some of the measured barriers count from H₂ dissolved in the oxide, which could move that first error by 0.1 eV (6%) either way. Those are all in Si, SiGe, SiC or SiO₂, and no other material's, passivant's or step's energy was checked. In 162 cases drawn at random, a wider search from another seed found a top over 0.1 eV lower in r²SCAN for 11, by up to 1.05 eV (65% of its barrier). In 124 cases, VASP's r²SCAN barrier on the same structures differed by 0.01 eV on average (0.9%).", "conventions": "The reaction energy is the end's less the start's. Each is this route's own local minimum, with the reactants or the products side by side, and their lowest form can lie well under it. Atoms keep their numbers in the clean stack, but for added ones and the site's own H, which follow those, and z runs across the layers. Each near atom is given in one periodic image, so a bond may cross the cell's edge. An IAO charge is an atom's charge in our DFT code's intrinsic atomic orbitals. This thin cell's gap is wider than the bulk's, so it can hold a carrier on atoms that it would leave in a thick layer.", "bonds_in_HSE06": {"broken": ["O82–Al176", "O99–Al155", "O124–H271"], "formed": ["O82–Al149", "O99–H271"]}, "barrier_eV": {"HSE06": 0.21, "HISS": 0.3, "r²SCAN": 0.21}, "reverse_barrier_eV": {"HSE06": 0.28, "HISS": 0.35, "r²SCAN": 0.29}, "reaction_energy_eV": {"HSE06": -0.07, "HISS": -0.05, "r²SCAN": -0.07}, "agreement_of_the_functionals": {"spread_of_the_barrier": "0.09 eV, or 43% of HSE06's barrier", "all_give_the_reaction_energy_one_sign": true}, "paths": {"HSE06": {"distance_along_it_angstrom": [0.0, 0.76, 1.5, 2.03, 2.6, 3.02, 3.58], "uncorrected_energy_eV": [0.0, 0.0, 0.07, 0.21, -0.06, -0.07, -0.08], "lengths_angstrom": {"O82–Al149": [2.62, 2.65, 2.61, 2.6, 2.59, 2.55, 2.22], "O82–Al176": [2.09, 2.07, 2.09, 2.11, 2.11, 2.16, 2.46], "O99–Al155": [2.12, 2.15, 2.71, 2.91, 3.0, 3.03, 3.05], "O99–H271": [2.08, 1.98, 1.72, 1.23, 0.98, 0.98, 0.97], "O124–H271": [0.97, 0.97, 0.99, 1.19, 1.74, 1.86, 1.89]}}, "r²SCAN": {"distance_along_it_angstrom": [0.0, 0.55, 1.21, 1.71, 2.24, 2.69, 3.23], "uncorrected_energy_eV": [0.0, 0.03, 0.08, 0.22, -0.02, -0.04, -0.07], "lengths_angstrom": {"O82–Al149": [2.6, 2.63, 2.6, 2.58, 2.57, 2.44, 2.15], "O82–Al176": [2.11, 2.09, 2.11, 2.13, 2.14, 2.25, 2.52], "O99–Al155": [2.13, 2.23, 2.75, 2.94, 3.02, 3.06, 3.07], "O99–H271": [2.09, 1.98, 1.72, 1.24, 0.99, 0.98, 0.98], "O124–H271": [0.98, 0.98, 0.99, 1.2, 1.72, 1.88, 1.91]}}}, "hydrogen's_vibrations_in_r²SCAN": {"moving_atoms_with_all_others_held": ["H271"], "harmonic_modes_per_cm": {"start": [845, 1057, 3425], "top": ["750i", 1230, 1683], "end": [674, 1025, 3418]}, "zero_point_energy_to_add_eV": {"barrier": {"H": -0.15, "D": -0.106}, "reverse_barrier": {"H": -0.137, "D": -0.097}, "reaction_energy": {"H": -0.013, "D": -0.009}}}, "rates": {"about": "Estimates as (kT/h) exp(−barrier/kT), with any zero-point term above, and with no entropy or tunnelling. They are for atoms that already lie as at that end, so the supply of a reactant isn't in them. A barrier under 0.15 eV has none, nor has a path with no top between its ends, or an end that is held or that lies over a dip. The isotope ratio is from the harmonic partition functions of the modes above. An error of 0.1 eV is a factor of 18 at 125 °C, and of 6 at 400 °C.", "reverse at 125 °C": {"log10_per_second": {"HISS": 10.2, "r²SCAN": 11.0}, "spread_in_decades": 0.8, "rate_over_that_with_D_for_every_moving_H": 3.6}, "reverse at 400 °C": {"log10_per_second": {"HISS": 11.6, "r²SCAN": 12.0}, "spread_in_decades": 0.4, "rate_over_that_with_D_for_every_moving_H": 2.3}}, "electrons_in_HSE06": {"gap of amorphous InGa₃Zn₂O₈, eV": 2.86, "start": {"iao_charges": {"H271": 0.4, "O99": -0.89, "O124": -0.73}}, "top": {"iao_charges": {"H271": 0.38, "O99": -0.86, "O124": -0.83}}, "end": {"iao_charges": {"H271": 0.4, "O99": -0.77, "O124": -0.91}}}, "ends_in_HSE06": {"start": [{"atom": "H271", "bonds_angstrom": {"O124": 0.972}}, {"atom": "O99", "bonds_angstrom": {"Al187": 1.802, "Al152": 1.899, "Al155": 2.118}, "bond_angles_degrees": [110.0, 119.8, 130.2]}, {"atom": "O124", "bonds_angstrom": {"H271": 0.972, "Al173": 1.809, "Al190": 1.931, "Al152": 2.11}, "bond_angles_degrees": [90.2, 91.8, 108.0, 109.3, 117.7, 135.8]}], "end": [{"atom": "H271", "bonds_angstrom": {"O99": 0.974}}, {"atom": "O99", "bonds_angstrom": {"H271": 0.974, "Al187": 1.789, "Al152": 1.93}, "bond_angles_degrees": [93.0, 108.8, 136.5]}, {"atom": "O124", "bonds_angstrom": {"Al173": 1.725, "Al190": 1.863, "Al152": 1.915}, "bond_angles_degrees": [90.6, 117.4, 139.4]}]}, "near_atoms_in_HSE06_angstrom": {"start": {"H271": [0.43, 0.41, -0.36], "O124": [1.06, -0.3, -0.55], "O99": [-1.01, -0.4, 0.9], "Al152": [-0.43, -1.77, -0.28], "Al173": [2.64, 0.1, 0.23], "Al187": [-2.56, 0.47, 0.58], "O201": [-0.5, -1.43, -2.05], "Al190": [1.05, -0.65, -2.45], "O252": [0.43, 1.7, 2.25], "Al155": [0.42, -0.11, 2.43], "O107": [0.56, 1.07, -2.62], "O120": [2.11, -0.25, 1.82], "Al144": [1.33, 2.29, -1.68], "O197": [0.87, -2.96, 0.16], "O269": [0.21, 2.78, -0.45], "Al170": [0.0, 3.06, 1.24], "O235": [2.72, 1.7, -0.63], "O251": [-2.69, 1.5, -0.88], "O94": [0.23, -1.94, 2.76], "O267": [-1.9, -2.85, -0.18], "O111": [2.19, -1.97, -2.17], "O249": [-3.86, -0.78, 0.0], "O108": [3.98, -0.86, -0.38], "Al176": [1.22, 3.56, -4.66], "O82": [0.86, 3.49, -6.73], "Al149": [0.02, 3.26, -9.19]}, "top, those over 0.1 Å from the start": {"H271": [0.0, 0.0, 0.0], "O99": [-1.06, -0.37, 0.49], "Al152": [-0.44, -1.88, -0.41], "Al173": [2.57, 0.04, 0.18], "Al187": [-2.59, 0.53, 0.44], "O201": [-0.48, -1.54, -2.15], "Al155": [0.77, -0.06, 2.73], "O120": [2.28, -0.25, 1.86], "O269": [0.47, 3.11, -0.46], "O251": [-2.77, 1.58, -0.98], "O94": [0.3, -1.84, 2.8]}, "end, those over 0.1 Å from the start": {"H271": [-0.45, 0.29, 0.3], "O124": [1.04, -0.45, -0.61], "O99": [-1.16, -0.33, 0.52], "Al152": [-0.33, -1.78, -0.45], "Al173": [2.51, 0.01, 0.16], "Al187": [-2.73, 0.53, 0.46], "O201": [-0.47, -1.53, -2.22], "O252": [0.27, 1.52, 2.3], "Al155": [0.8, -0.08, 2.83], "O120": [2.25, -0.24, 1.86], "Al144": [1.26, 2.21, -1.62], "Al170": [-0.03, 2.92, 1.28], "O251": [-2.78, 1.57, -0.96], "O94": [0.3, -1.84, 2.82], "O111": [2.21, -2.04, -2.28], "Al176": [1.23, 3.53, -4.55], "O82": [0.81, 3.49, -6.97], "Al149": [0.11, 3.26, -9.06]}}, "run_times": ["r²SCAN relaxation in our DFT code (270 atoms): 85 s on 16 vCPUs (AMD EPYC).", "r²SCAN single point with a search for lower states in our DFT code, 4 runs (270 to 271 atoms): 137 to 208 s each on 16 vCPUs (AMD EPYC).", "sketches of the reaction's routes from a model of springs: 3 s on 2 vCPUs (AMD EPYC).", "searches for saddles and their ends with a learned potential, and not DFT (271 atoms): 18 s on one shared H100.", "r²SCAN single point in our DFT code, 3 runs (271 atoms): 60 to 65 s each on 16 vCPUs (AMD EPYC).", "r²SCAN relaxation of a reaction's end in our DFT code, 2 runs (271 atoms): 128 to 158 s each on 16 vCPUs (AMD EPYC).", "r²SCAN elastic band in our DFT code (271 atoms): 721 s on 16 vCPUs (AMD EPYC).", "HSE06 relaxation in our DFT code (270 atoms): 25 s on one H200.", "HSE06 single point with a search for lower states in our DFT code (270 atoms): 588 s on 32 vCPUs (AMD EPYC).", "HSE06 relaxation of a reaction's end in our DFT code (271 atoms): 17 s on one H200.", "HSE06 relaxation of a reaction's end in our DFT code (271 atoms): 18 s on one H100.", "HSE06 elastic band in our DFT code (271 atoms): 88 s on one H100.", "HSE06 single point with a search for lower states in our DFT code (271 atoms): 34 s on one H200.", "HSE06 single point with a search for lower states in our DFT code, 2 runs (271 atoms): 38 to 41 s each on one H100.", "HISS single point with a search for lower states in our DFT code, 3 runs (271 atoms): 49 to 51 s each on one H200.", "HISS single point with a search for lower states in our DFT code (270 atoms): 559 s on 32 vCPUs (AMD EPYC).", "r²SCAN displacements of hydrogen in our DFT code, 3 runs (271 atoms): 199 to 222 s each on 16 vCPUs (AMD EPYC)."]}